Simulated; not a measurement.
{"formula": "Cs2TlNiOF5", "space_group": "I4mm", "property": "refractive index and optical absorption", "method": {"name": "r²SCAN+U by independent particles, moved to HSE06's gap, without excitons, local fields, phonons or spin–orbit coupling", "program": "dft", "known_error": "We have no test on magnets, and in our tests on 54 other crystals with direct gaps over 1.2 eV, it missed the refractive index measured below the gap by 3% on average."}, "notes": ["In a magnet one shift for all transitions is crude, and those within an ion's own shell, which colour many such crystals, are missing. If p, d or f levels of Tl form a band edge, spin–orbit coupling mixes them, which can brighten a weak or forbidden transition, though not one that parity forbids, and can shrink the spread between polarisations.", "The onsets share the error of HSE06's gap. In our tests on 44 magnetic insulators of 3d metals, HSE06 missed the measured gap, mostly an edge of absorption, by 0.7 eV on average, and was usually too wide.", "The remaining notes are on the crystal's structure and ground state.", "In our tests on five chlorides and bromides, the gap in r²SCAN with a U was up to 1.5 eV too narrow. We have tested no fluoride, whose gap may be several eV too narrow.", "r²SCAN+U can choose the wrong magnetic order, or give one to a crystal that really has none."], "structure": {"cell": {"a": 6.222, "c": 8.889}, "sites": [["Cs", "4b", 0, 0.5, 0], ["Tl", "2a", 0, 0, 0.2283], ["Ni", "2a", 0, 0, 0.7828], ["O", "2a", 0, 0, 0.0066], ["F", "2a", 0, 0, 0.4596], ["F", "8c", 0.2263, 0.2263, 0.7533]], "relaxed_in": "r²SCAN+U (U = 2.4 eV on Ni)", "starting_structure": "a calculated one from the Alexandria database"}, "values": {"refractive_index_at_long_wavelengths": 1.71, "electronic_permittivity": 2.92, "refractive_index_at_589_nm": 1.74, "refractive_index_at_589_nm_by_polarisation": {"across c": 1.69, "along c": 1.84}, "birefringence_at_long_wavelengths": 0.135, "birefringence_at_589_nm": 0.149, "abbe_number": 26, "onset_of_direct_absorption_at_1_per_μm_eV": 3.08, "onset_above_band_gap_eV": 0.13, "onset_of_direct_absorption_at_10_per_μm_eV": 4.86, "direct_absorption_at_589_nm_per_μm": 0, "efficiency_of_an_ideal_solar_cell_0.5_μm_thick_by_direct_absorption_percent": 3.6}, "ground_state": {"method": "r²SCAN+U", "program": "dft", "energy_above_hull_meV_per_atom": 108, "magnetic_order": "antiferromagnetic"}, "notes_on_the_results": {"notes": ["Every transition is moved up by 1.16 eV, which makes the least direct gap 2.94 eV, as in HSE06. That is also its band gap.", "The transition across r²SCAN+U's least direct gap is weak: its Kane energy 2|p|²/m is 0.25 eV, as a mean over polarisations (0.37 across c and 0.00 along c). That is summed over the 2 transitions within about 0.03 eV of the lowest. The first transition at that point whose mean Kane energy is 1 eV or more lies 2.58 eV higher.", "Some polarisation reaches 1 per μm at 3.00 eV, and at 3.83 eV all of them do, a spread of 0.84 eV. By axis, it is first reached at 3.00 eV across c and 3.83 eV along c. In between, the strongest absorption falls back to 1.9 per μm, at 3.82 eV.", "Up to 10 eV, the mean ε₂, smoothed by 0.1 eV, has peaks of 2.6 at 5.6 eV, 1.2 at 6.7 eV, 1.8 at 7.7 eV and 1.5 at 8.9 eV.", "Sunlight (AM1.5G) offers 2.2 mA/cm² above the band gap of 2.94 eV, of which a film 500 nm thick on a mirror, with no reflection at its front, absorbs 1.5. With only the radiative loss of a perfect absorber with that gap, a film's efficiency would be 3.6%."]}, "run_times": {"this_property": ["HSE06 single point (20 atoms, 32 k-points, spin-polarised): 45 s on 16 vCPUs (Intel Xeon).", "r²SCAN+U single point with independent-particle optics (20 atoms, 108 k-points, 170 bands, k·p interpolation between the k-points, spin-polarised): 34 s on 16 vCPUs (AMD EPYC).", "r²SCAN+U single point with independent-particle optics (20 atoms, 108 k-points, 1 k-point for the optics, 41 empty bands, spin-polarised): 29 s on 16 vCPUs (Intel Xeon).", "Together these used 29 vCPU-minutes."]}}